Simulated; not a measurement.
{"formula": "EuAt2·2H2O", "space_group": "C2/c", "property": "electric field gradients and quadrupole couplings", "method": {"name": "r²SCAN", "program": "dft", "known_error": "In our tests on 74 crystals, none a known magnet or with a U, 83 quadrupole couplings lay typically 10% from the measured ones, but small ones can be far off, and in four salts with nearly degenerate d orbitals Fe's Mössbauer splittings were mostly 1.6 to 3 times too large."}, "notes": ["The gradients are for atoms at rest. Vzz is the tensor's principal value of largest size. A coupling is the size of eQVzz/h, for the isotope's tabulated quadrupole moment Q (Stone, IAEA, INDC(NDS)-0833, 2021). A site's number counts its element's sites in the structure's order.", "Spin–orbit coupling is left out, which can move the gradients at and beside Eu and At. In our tests it moved some heavy elements' by next to nothing, and Bi's in Bi₂Se₃ by over half.", "We haven't compared a gradient at Eu with measurement, so the known error doesn't cover it.", "We haven't compared a gradient at At with measurement, so the known error doesn't cover it.", "The gradients are those of the magnetic state, whose order, uneven filling of the orbitals or slight distortion can give a site a gradient or an asymmetry that the structure's symmetry forbids. Where it makes a site's atoms differ, the largest is given. An NQR line leaves out the hyperfine field of that order, which would split it.", "Our tests had no ²H. Where water or a CH₃, NH₃ or NH₄ group turns, a measured coupling is an average, and can be far smaller.", "The remaining notes are on the crystal's structure and ground state.", "Nearly all the compounds of At from which the hull is built are copies of like elements' compounds, so a missing competing phase is likelier than usual.", "r²SCAN can make the volume of a compound of divalent Eu 5% too small. Spin–orbit coupling, left out unless a result names it, is strong in At. In our r²SCAN tests it raised four astatides' formation energies by 0.2 eV per At atom, lowered KAtF₄'s by as much, and narrowed the astatides' gaps by up to 0.9 eV.", "r²SCAN puts europium's filled 4f states too high, so the real gap may be much wider than r²SCAN's.", "The ground state's two gaps alone don't show whether spin–orbit coupling has inverted the bands.", "With spin–orbit coupling a gap in r²SCAN is usually too narrow, unless the bands are inverted, so it needn't be nearer the real one than the gap without.", "r²SCAN can choose the wrong magnetic order, or give one to a crystal that really has none."], "caution": "Some of these results are doubtful; see the notes after them.", "structure": {"cell": {"a": 10.907, "b": 7.573, "c": 8.397, "beta": 108.57}, "sites": [["Eu", "4e", 0, 0.0919, 0.25], ["O", "8f", 0.0112, 0.1964, 0.9468], ["H", "8f", 0.0622, 0.273, 0.6091], ["H", "8f", 0.0865, 0.2713, 0.957], ["At", "8f", 0.2039, 0.4709, 0.3336]], "relaxed_in": "r²SCAN", "starting_structure": "a guess, made by putting other elements into another crystal's structure, with its cell estimated from like compounds, by learned potentials and a fit to DFT's volumes"}, "values": {"sites": {"Eu": {"Vzz_1e21_V_per_m2": 12.9, "asymmetry": 0.62, "isotope": "151Eu", "quadrupole_coupling_size_MHz": 283, "highest_NQR_line_MHz": 79.7}, "O": {"Vzz_1e21_V_per_m2": -13.2, "asymmetry": 0.81, "Vzz_axis": "at 90° to the line to its nearest atom, an H", "isotope": "17O", "quadrupole_coupling_size_MHz": 8.15, "highest_NQR_line_MHz": 2.22}, "H1": {"Vzz_1e21_V_per_m2": 3.69, "asymmetry": 0.1, "isotope": "2H", "quadrupole_coupling_size_MHz": 0.255, "highest_NQR_line_MHz": 0.198}, "H2": {"Vzz_1e21_V_per_m2": 3.66, "asymmetry": 0.11, "isotope": "2H", "quadrupole_coupling_size_MHz": 0.253, "highest_NQR_line_MHz": 0.197}, "At": {"Vzz_1e21_V_per_m2": 16.6, "asymmetry": 0.83}}}, "ground_state": {"method": "r²SCAN", "program": "dft", "energy_above_hull_meV_per_atom": 3, "magnetic_order": "ferromagnetic", "kind_of_order_is_decided_in_this_method": false}, "notes_on_the_results": {"notes": ["By Löwdin's projections, O's p orbital along the axis of Vzz holds 1.89 electrons, and the two across it 1.55 each on average. These counts move charge from anions to cations, so they compare only between sites with like neighbours, and to about 0.03 electron. In our tests such counts followed large changes of a gradient, but not always those of about 10%.", "Where the asymmetry is near 1, Vzz's sign and axis say little.", "The remaining notes are on the crystal's structure and ground state.", "The magnetic order is undecided, since the lowest states are too close to rank with confidence.", "The gap depends on the order: in r²SCAN and on the same k-points, another state, with opposed spins and no net moment, has a gap that is 0.14 eV wider."]}, "run_times": {"this_property": ["r²SCAN single point with electric field gradients (18 atoms, 144 k-points, spin-polarised): 54 s on 16 vCPUs (Intel Xeon).", "r²SCAN single point (18 atoms, 144 k-points, spin-polarised): 81 s on 16 vCPUs (Intel Xeon).", "Together these used 36 vCPU-minutes."]}}